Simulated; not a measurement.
{"formula": "InSbO4", "space_group": "I4_1md", "property": "band gap under pressure", "method": {"name": "r²SCAN, from cells of slightly less and more volume with the shape and atoms relaxed, at 0 K", "program": "dft", "known_error": "In our tests of r²SCAN on nine mostly stiff crystals without moments, the gap's dE/d ln V was on average 1.0 eV from the measured one and its dE/dP 7 meV per GPa, though a soft crystal's error per GPa can be many times that."}, "notes": ["The slopes leave out spin–orbit coupling, which can change them.", "The remaining notes are on the crystal's structure and ground state.", "The gap of an oxide of Zn, Cd, In or tetravalent Sn in r²SCAN is often half the real one."], "structure": {"cell": {"a": 6.745, "c": 6.471}, "sites": [["In", "4a", 0, 0, 0], ["Sb", "4a", 0, 0, 0.4865], ["O", "8b", 0, 0.1925, 0.2645], ["O", "8b", 0, 0.1928, 0.7264]], "relaxed_in": "r²SCAN", "starting_structure": "a calculated one from the Open Quantum Materials Database"}, "values": {"gap_slope_with_pressure_meV_per_GPa": 43.8, "gap_slope_with_log_volume_eV": -8.06, "least_direct_gap_slope_with_log_volume_eV": -8.06, "hydrostatic_bulk_modulus_GPa": 184}, "ground_state": {"method": "r²SCAN", "program": "dft", "energy_above_hull_meV_per_atom": 39, "band_gap_eV": 1.15, "band_gap_with_spin_orbit_eV": 1.15, "magnetic_order": "none"}, "notes_on_the_results": {"notes": ["With 2% less and more volume (steps of 0.02 in ln V), and the shape and atoms relaxed, the pressure changes by +3.88 and −3.48 GPa, which is a bulk modulus of 184 GPa. Each 1% of volume changes a by 0.41% and c by 0.18%.", "The r²SCAN gap changes by +167 meV when squeezed and by −155 meV when stretched, so dE/d ln V is −8.06 eV and dE/dP is 43.8 meV per GPa.", "The gap stays direct, so the least direct gap has nearly the same slope.", "The remaining notes are on the crystal's structure and ground state.", "The crystal lies 39 meV per atom above another structure of this formula, one from Alexandria in space group P2_1/c."]}, "run_times": {"this_property": ["r²SCAN relaxation in a fixed cell, 5 runs (12 atoms, 256 k-points): from 9 s (2 steps) to 17 s (4 steps) on 16 vCPUs (Intel Xeon), summing to 70 s.", "r²SCAN single point with band energies, 3 runs (12 atoms, bands at 38 k-points): from 11 s (4×4×4 k-mesh) to 25 s (192 k-points) on 4 vCPUs (Intel Xeon), summing to 54 s.", "Together these used 22 vCPU-minutes."]}}